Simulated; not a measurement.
{"fragment": "SiH4", "formula": "SiH4", "covered_by": "(CH3)3CN*, 5 in the cell, or 2.9 a nm²", "face": "Mo(110)", "about": "Part of a network of reactions for the thermal atomic layer deposition of Mo on itself. The slab was cut from the crystal at rev-vdW-DF2's lattice (a = 3.149 Å), and is 6.7 Å thick, with its lowest 50% of atoms held. In rev-vdW-DF2's tests of this slab with Cl, CO and an adatom, a finer k-mesh than the energies' moved an energy of adsorption by up to 0.03 eV (1.5%), a wider cell (where the site was the same) by 0.02 eV (0.8%), and more held layers by 0.02 eV (0.9%), where the percentages are of those energies' mean size. ", "method": "Plane-wave PAW DFT in our DFT code. rev-vdW-DF2 made the structures and vibrations, from starts that learned potentials proposed, and r²SCAN+rVV10, optB88-vdW and RPBE are single points on those structures. optB88-vdW is close kin to rev-vdW-DF2, so their agreement shows little. RPBE has no dispersion, so it binds large fragments too weakly, to the slab and to each other. A star marks what is adsorbed. Energies are electronic, with no zero-point energy unless they say so. PET-MAD ran with D3 dispersion. The slab is Mo100, with its lowest 50 atoms held, in a cell of 1.75 nm² by 25 Å, with a dipole correction. Its k-mesh is 2×2 shifted for structures and 3×3 for energies, which are extrapolated from a Gaussian smearing of 0.2 eV. Each energy had a search for lower electronic states. rev-vdW-DF2's also tested for a magnet, and the other methods have spin only where it found one. In a bond or a structure the slab's atoms are marked (s) and the layer's (l), and z is from the slab's highest atom under the layer alone. Atoms count as bonded within 1.22 times the sum of their covalent radii plus 0.1 Å, and hollows of different stacking aren't told apart. Wavenumbers are with the slab held still, so by the reduced mass the stretch of a bond to one of its atoms is too low, by up to about half where that atom is much the lighter. The layer is held still too, so the stretch of a heavy atom's bond to one of its light atoms can be several times too low. The layer's copies are spectators, and whatever the equation names is added to them. Every structure has that same count, which stay whole on the slab but are arranged anew, and its energy is taken against the layer alone, as its own search arranged it, which needn't be the lowest way. What is added can squeeze the spectators into the rest of a small cell, which can cost more than on a wide face at this coverage. Only a metal atom that is added, bare or in a complex, may bond to spectators, and not if one of its ligands is their like. Any other bond to one counts as another species, and so as another step. Whether such a layer would form, or last at a process's temperature, isn't tested here.", "the_layer_alone_in_rev-vdW-DF2": {"copies_by_their_bonds": {"N to 3 Mo": 5}}, "known_errors": ["Against 9 binding energies of H, O and small molecules on Ru, Rh and Ir, derived from measurements, the mean absolute error was 0.33 eV (29% of the mean size) in rev-vdW-DF2, 0.49 (43%) in r²SCAN+rVV10, 0.33 (29%) in optB88-vdW and 0.29 (25%) in RPBE. In rev-vdW-DF2, all of them were too strong. RPBE's error is mostly that of NH₃ and two alkanes, which it binds too weakly or not at all. In rev-vdW-DF2, 7 differences between them of over 0.2 eV (0.61 on average) were 25% off, and 100% had the right sign. So rev-vdW-DF2 missed our pass mark (0.2 eV and 25%, with differences under 50% off and 85% right in sign). Trends between faces are barely tested. No measured case had a halogen, a precursor or a large ligand, or was on Mo or a compound.", "That check is of clean faces. Among spectators only two values were checked, water's binding among O on Ru and CO's barrier to burning among O on Rh (with 0.44 of a layer, against the measured 0.5), and the mean absolute error was 0.18 eV (20% of the mean size) in rev-vdW-DF2, 0.33 (37%) in r²SCAN+rVV10, 0.18 (21%) in optB88-vdW and 0.27 (30%) in RPBE. These are too few for a pass.", "A lower arrangement may exist. A fragment that is no step's reactant has seldom had such a start.", "Of 161 random states and tops on covered faces, a search twice as long from another seed found one lower by over 0.1 eV for 29 (18%), by 1.12 eV at most, and only a higher one for 25. It found one for 1 of the 2 that had none.", "In 14 random cases with no spin in the narrower cells, VASP's r²SCAN+rVV10 gave the saddles' heights over their two ends within 0.008 eV of this program's on average (1.0% of their mean size), and 0.04 eV at worst."], "search": "The learned potential PET-MAD relaxed 56 starts, and then 32 changes to the lowest. The starts brought the free molecule down onto the layer or into a hole in it, or took its poses from the clean face, so a lower form may lie behind a barrier. Some were set aside, as it broke up (33 starts). Another learned potential relaxed the lowest again. DFT relaxed 5 of the proposed structures.", "reaction": "SiH4(g) → SiH4*", "its_energy_eV": {"covered": {"rev-vdW-DF2": -2.29, "r²SCAN+rVV10": -2.67, "optB88-vdW": -2.1, "RPBE": -1.16, "range": "1.51 eV, 73% of their mean size (0.57 eV without RPBE)", "signs": "agree"}, "clean": {"rev-vdW-DF2": -2.45, "r²SCAN+rVV10": -2.78, "optB88-vdW": -2.26, "RPBE": -1.83}}, "rise_from_the_clean_face_eV": {"rev-vdW-DF2": 0.16, "r²SCAN+rVV10": 0.12, "optB88-vdW": 0.16, "RPBE": 0.67, "range": "0.55 eV, 198% of their mean size (0.04 eV without RPBE)", "signs": "agree"}, "entrance": "PET-MAD pressed the molecule through the layer onto the slab and lifted it off in several ways, and DFT relaxed only the highest point of the lowest one or two, with the height of its centre held and springs that keep its bonds from stretching far, which can raise it. A point whose layer then moved by over 0.8 Å is passed over, so the easiest way in may be lower. It lay 6.8 Å from the slab, and at -0.08 eV against the free molecule in rev-vdW-DF2. So no clear barrier over the gas was seen, but the potential may hide one further in.", "in_rev-vdW-DF2": {"bonded": "Si to 3 Mo; H to 1 Mo (×3)", "bonded_on_the_clean_face": "Si to 3 Mo; H to 1 Mo (×3)", "bonds_to_the_slab_Å": {"Si1–Mo(s)": [2.5, 2.51, 2.61], "H2–Mo(s)": [1.88], "H3–Mo(s)": [1.82], "H5–Mo(s)": [1.81]}, "own_bonds_Å": {"Si1–H2": 1.7, "Si1–H3": 1.73, "Si1–H4": 1.5, "Si1–H5": 1.74}, "bader_charge_e": -0.72, "bader_charges_e": {"Si1": 1.48, "H2": -0.55, "H3": -0.51, "H4": -0.64, "H5": -0.51}, "work_function_eV": {"the_layer_alone": 3.5, "with_it": 3.48}, "wavenumbers_cm-1": "186 193 307 341 416 566 587 666 1002 1079 1115 1384 1572 1585 2092", "to_the_nearest_spectators_Å": ["H5–H(l) 1.97", "H3–H(l) 2.19", "H3–H(l) 2.49"], "structure_Å": "Si1 0.00 0.00 1.79; H2 -1.38 0.99 1.82; H3 1.15 1.29 1.72; H4 0.12 -0.09 3.29; H5 -0.90 -1.49 1.70; Mo(s) -0.50 -1.60 -0.06; Mo(s) -1.51 1.07 -0.05; Mo(s) 1.35 1.01 -0.07; H(l) -1.70 -2.60 3.12; H(l) 1.44 2.74 3.33; H(l) 3.44 0.91 2.62"}, "notes": ["Some of the clean face's values are from a cell of another width."], "doubts": ["Some of these results are doubtful; see the notes after them."], "notes_on_the_results": {"doubts": ["On PET-MAD 33 of 56 starts of SiH4* broke up, so it may split where it reaches the slab, as most of those starts put it in a ready hole in the layer. Its state is only the lowest that stayed whole.", "In rev-vdW-DF2 1 of 2 starts of SiH4* on the clean face didn't stay as they were. The lowest of those became SiH3* + H*, 0.32 eV below the given state, which may be short-lived.", "On PET-MAD 29 of 32 starts of SiH4* on the clean face broke up, so it may split as it lands. Its state is only the lowest that stayed whole."]}, "run_times": ["a search for a fragment's layers with the learned potential PET-MAD (226 atoms): 4,236 s on 16 vCPUs (AMD EPYC).", "anneals by molecular dynamics, and relaxations with a learned potential, and not DFT (170 atoms): 142 s on one shared H100.", "relaxations with a learned potential, and not DFT, 2 runs (170 to 175 atoms): 2 s each on one shared H100.", "rev-vdW-DF2 relaxation of a slab in our DFT code, 9 runs (170 to 175 atoms): 212 to 1,040 s each on 16 vCPUs (AMD EPYC, Intel Xeon).", "a run of our DFT code that needed more memory, 4 runs (170 to 175 atoms): 199 to 728 s each on 16 vCPUs (AMD EPYC, Intel Xeon).", "rev-vdW-DF2 single point on a slab in our DFT code, with a search for lower electronic states, 4 runs (170 to 175 atoms): 262 to 591 s each on 32 vCPUs (AMD EPYC).", "a search for a fragment's poses with the learned potential PET-MAD (105 atoms): 408 s on 16 vCPUs (Intel Xeon).", "a search for a fragment's poses among spectators with the learned potential PET-MAD (175 atoms): 1,665 s on 16 vCPUs (AMD EPYC).", "r²SCAN+rVV10 single point on a slab in our DFT code, with a search for lower electronic states, 4 runs (170 to 175 atoms): 333 to 611 s each on 16 vCPUs (AMD EPYC, Intel Xeon).", "optB88-vdW single point on a slab in our DFT code, with a search for lower electronic states, 4 runs (170 to 175 atoms): 108 to 192 s each on 16 vCPUs (AMD EPYC, Intel Xeon).", "RPBE single point on a slab in our DFT code, with a search for lower electronic states, 4 runs (170 to 175 atoms): 90 to 507 s each on 16 vCPUs (AMD EPYC, Intel Xeon).", "rev-vdW-DF2 single point on a slab in our DFT code, with a search for lower electronic states, 2 runs (170 atoms): 82 to 132 s each on 16 vCPUs (AMD EPYC, Intel Xeon).", "rev-vdW-DF2 force constants of an adsorbate by finite differences in our DFT code (175 atoms): 2,546 s on 16 vCPUs (Intel Xeon).", "rev-vdW-DF2 relaxation with a molecule's height held in our DFT code, with the learned potential PET-MAD choosing the steps, 2 runs (175 atoms): 207 to 253 s each on 16 vCPUs (AMD EPYC)."]}